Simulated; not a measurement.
{"formula": "NaW2O5(AsO4)", "space_group": "P2_12_12_1", "property": "point defect", "of": {"defect": "W on As's site"}, "method": {"name": "HSE06 supercell at one k-point, with the atoms held where r²SCAN left them after a search in PBEsol, and corrected for its size", "program": "VASP 6.6.1, with our DFT code for the band gap and the permittivities, and pydefect 0.10.1 for the correction"}, "notes": ["Charges from +1 to −1 were calculated, in a supercell of 104 atoms whose images lie 9.8 Å apart. There, at one mean-value k-point, away from Γ, VASP relaxed ten defect structures with PBEsol, and then, with r²SCAN, the best at each charge that the defect held. A relaxation stops, often at its first step in the second functional, once it is predicted to gain under 4 meV more in the first or 8 meV in the second, and that gain is counted. One that runs out of steps may have up to 50 meV left. The size correction (after Kumagai and Oba) uses a static permittivity of 14 to 114 by axis.", "The remaining notes are on the crystal's structure and ground state.", "The gap in r²SCAN is typically 20 to 30% too narrow, by our tests."], "caution": "Some of these results are doubtful; see the notes after them.", "values": {"stable_charges": null, "transition_levels": null}, "structure": {"cell": {"a": 4.91, "b": 8.693, "c": 16.613}, "sites": [["Na", "4a", 0.18, 0.0179, 0.3908], ["W", "4a", 0.1116, 0.1091, 0.6547], ["W", "4a", 0.1389, 0.6178, 0.4567], ["As", "4a", 0.1308, 0.2292, 0.2293], ["O", "4a", 0.0131, 0.2709, 0.1381], ["O", "4a", 0.048, 0.7514, 0.8991], ["O", "4a", 0.1048, 0.649, 0.7457], ["O", "4a", 0.1048, 0.7521, 0.1965], ["O", "4a", 0.1295, 0.4466, 0.8708], ["O", "4a", 0.1356, 0.9726, 0.0822], ["O", "4a", 0.1542, 0.2028, 0.9781], ["O", "4a", 0.2195, 0.4987, 0.0285], ["O", "4a", 0.2206, 0.0453, 0.2437]], "relaxed_in": "r²SCAN", "starting_structure": "a calculated one from the Materials Project"}, "ground_state": {"method": "r²SCAN", "program": "our DFT code", "energy_above_hull_meV_per_atom": 0, "magnetic_order": "none"}, "notes_on_the_results": {"notes": ["VASP then ran HSE06 on two of the defect's structures and on the perfect cell, with the atoms held. Those are the states that were stable in r²SCAN or might become so, with any other spin that lay lowest in PBEsol but that neither of the two could hold, and the hybrid hasn't tested any other charge. The valence-band top is the perfect cell's highest level, moved by r²SCAN's step from its k-point to the true top, and the gap of 3.2 eV is HSE06's by our DFT code. These values leave out spin–orbit coupling, which narrows the ground state's gap by 0.02 eV.", "Its levels in HSE06 aren't settled, since not every run finished soundly.", "Counting from the valence-band top, the study from r²SCAN's energies, in the same gap, has (+1/0) not settled.", "These further numbers aren't settled. HSE06 has only a state at a charge of +1, and so no level."], "on_the_method": {"known_error": "This sort of defect wasn't checked systematically, but donors' levels deeper than 0.1 eV were 0.3 eV from measured ones on average, and anion vacancies' 0.5 eV."}}, "run_times": {"this_property": ["Our DFT code, r²SCAN single point (52 atoms, 12 k-points): 44 s on 4 vCPUs (AMD EPYC).", "Our DFT code, HSE06 single point (52 atoms, 18 k-points): 5.4 min on 32 vCPUs (AMD EPYC).", "Our DFT code, r²SCAN single point with band energies (52 atoms, 30 k-points, bands at 4 k-points): 25 s on 16 vCPUs (AMD EPYC).", "Our DFT code, r²SCAN DFPT Γ-point phonons, permittivity and Born charges with their ground state (52 atoms, 30 k-points, further k-points of its own for the field's response): 9.4 min on 16 vCPUs (AMD EPYC).", "pydefect, finite-size charge corrections, 15 runs: 2 to 3 s each on 4 vCPUs, summing to 36 s.", "Its runs, timed or not, include those on the perfect crystal, and the semilocal search for the defect's structures."]}}